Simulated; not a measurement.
{"formula": "CoSeCl", "space_group": "P3m1", "property": "refractive index and optical absorption", "method": {"name": "r²SCAN+rVV10 by independent particles, moved to HSE06's gap, without excitons, local fields, phonons or spin–orbit coupling", "program": "dft"}, "notes": ["The onsets share the error of HSE06's gap. In our tests on eight compounds of Cr, Fe, Co or Ni without moments, HSE06's gap was always wider than the measured one, by 0.5 to 2.3 eV, about as much as it lay above plain r²SCAN's.", "Coordinates of k are in the reciprocal axes of the conventional cell.", "The remaining notes are on the crystal's structure and ground state.", "The gap in r²SCAN+rVV10 is typically 20 to 30% too narrow, by our tests."], "caution": "Some of these results are doubtful; see the notes after them.", "values": {"refractive_index_at_long_wavelengths": 2.73, "electronic_permittivity": 7.43, "refractive_index_at_589_nm": 3.0, "refractive_index_at_589_nm_by_polarisation": {"across c": 3.18, "along c": 2.6}, "birefringence_at_long_wavelengths": 0.471, "birefringence_at_589_nm": 0.586, "abbe_number": null, "onset_of_direct_absorption_at_1_per_μm_eV": 2.91, "onset_above_band_gap_eV": 0.51, "onset_of_direct_absorption_at_10_per_μm_eV": 2.97, "direct_absorption_at_589_nm_per_μm": 0, "efficiency_of_an_ideal_solar_cell_0.5_μm_thick_by_direct_absorption_percent": 4.5}, "structure": {"cell": {"a": 3.346, "c": 5.863}, "sites": [["Co", "1a", 0, 0, 0], ["Se", "1b", "1/3", "2/3", 0.2176], ["Cl", "1c", "2/3", "1/3", 0.7694]], "relaxed_in": "r²SCAN+rVV10", "starting_structure": "a calculated one from the Alexandria database"}, "ground_state": {"method": "r²SCAN+rVV10", "program": "dft", "energy_above_hull_meV_per_atom": 73, "magnetic_order": "none"}, "notes_on_the_results": {"notes": ["The shift to HSE06's gap, of 1.46 eV, is probably set by d or f levels. It would then be false for the other transitions, and this spectrum far from the real one.", "Every transition is moved up by 1.46 eV, which makes the least direct gap 2.91 eV, as in HSE06. The band gap in HSE06 is 2.40 eV, and without phonons nothing is absorbed between the two.", "The transition across r²SCAN+rVV10's least direct gap, at a point near k = (0, 0.26, 0.33), is weak: its Kane energy 2|p|²/m is 0.19 eV, as a mean over polarisations (0.02 across c and 0.54 along c). The first transition at that point whose mean Kane energy is 1 eV or more lies 1.51 eV higher. But absorption is strong just above that gap, so the transition across the least direct gap doesn't describe the edge.", "The polarisations' onsets lie close together: their spread, from where one reaches 1 per μm to where all do, is 0.01 eV.", "Up to 10 eV, the mean ε₂, smoothed by 0.1 eV, has peaks of 12 at 3.9 eV, 9.6 at 5.9 eV, 3.2 at 7.8 eV and 4.1 at 8.4 eV.", "The mean index rises by 0.3006 from 656 to 486 nm, for an Abbe number of 6.7, which doesn't count, since with phonons the crystal would absorb some of that light across its indirect gap.", "Sunlight (AM1.5G) offers 7.5 mA/cm² above the band gap of 2.40 eV, of which a film 500 nm thick on a mirror, with no reflection at its front, absorbs 2.4 by direct transitions. With only the radiative loss of a perfect absorber with that gap, a film's efficiency would be 4.5%. With so indirect a gap a real film also absorbs with a phonon's help, as silicon does, and could be far more efficient. That is as uncertain as the absorption near the edge.", "The shift exceeds the gap that it corrects, so the strength of the absorption near the edge is uncertain. Local fields would lower the index and the absorption most for light polarised perpendicular to its layers. In our tests on four layered semiconductors, that index less the one within the layers was 0.2 to 0.6 too high, so a large birefringence may be half the real one, and a small one many times too small or of the wrong sign.", "If this gap lies between the filled and the empty d levels of Co, HSE06 may overstate it, since in pyrite it sets such levels over 1 eV farther apart than GW does (Zhang and Jiang, 2021, Front. Chem. 9, 747972). The onsets would then be too high, and the index too low."], "on_the_method": {"known_error": "In our test on pyrite, in which so large a shift was set by d levels, this method put the edge of absorption over 1 eV too high."}}, "run_times": {"this_property": ["HSE06 single point with band energies, 2 runs (3 atoms, 320 k-points): 6 s (bands at 1 k-point) and 13 s (bands at 10 k-points) on 16 vCPUs (AMD EPYC).", "r²SCAN+rVV10 single point with independent-particle optics (3 atoms, 375 k-points, 37 bands, k·p interpolation between the k-points): 17 s on 4 vCPUs (Intel Xeon).", "r²SCAN+rVV10 single point with independent-particle optics (3 atoms, 375 k-points, 1 k-point for the optics, 11 empty bands): 10 s on 4 vCPUs (Intel Xeon).", "Together these used 6.9 vCPU-minutes."]}}